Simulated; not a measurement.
{"formula": "FeIn(AsO4)2", "space_group": "I-4m2", "property": "band gap", "method": {"name": "HSE06, without phonons or spin–orbit coupling", "program": "dft", "known_error": "In our tests on 44 magnetic insulators of 3d metals, HSE06 missed the measured gap, mostly an edge of absorption, by 0.7 eV on average, and was usually too wide."}, "notes": ["Whether the gap is direct is judged in the zone of the magnetic cell, which is twice as large as the crystal's primitive cell and folds its bands.", "Excitations within a partly filled d shell can absorb light far below this gap.", "HSE06 with spin–orbit coupling isn't set up here for magnets.", "Spin–orbit coupling, which is left out, may change this gap.", "The remaining notes are on the crystal's structure and ground state.", "r²SCAN+U can choose the wrong magnetic order, or give one to a crystal that really has none."], "structure": {"cell": {"a": 6.682, "c": 6.151}, "sites": [["Fe", "2a", 0, 0, 0], ["In", "2c", 0, 0.5, 0.25], ["As", "2b", 0, 0, 0.5], ["As", "2d", 0, 0.5, 0.75], ["O", "8i", 0.1832, 0, 0.6878], ["O", "8i", 0.3087, 0, 0.0694]], "relaxed_in": "r²SCAN+U (U = 2.5 eV on Fe)", "starting_structure": "a calculated one from the Alexandria database"}, "values": {"band_gap_eV": 3.9, "gap_type": "direct", "least_direct_gap_eV": 3.9, "band_gap_with_spin_orbit_eV": null, "sizes_of_the_largest_moments_within_atomic_spheres_μB": {"Fe": 4.17}}, "ground_state": {"method": "r²SCAN+U", "program": "dft", "energy_above_hull_meV_per_atom": 75, "band_gap_eV": 2.7, "magnetic_order": "antiferromagnetic"}, "run_times": {"this_property": ["HSE06 single point with band energies (24 atoms, 32 k-points, bands at 1 k-point, spin-polarised): 2.0 min on 16 vCPUs (AMD EPYC)."]}}